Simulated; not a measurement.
{"formula": "BaSrZn2In2", "space_group": "P-3m1", "property": "Bader charges", "method": {"name": "r²SCAN, with Bader's analysis of the density", "program": "our DFT code", "known_error": "In our tests on over 100 crystals, our DFT code's and VASP's mean charges of an element differed by 0.01 e in the median, and by about 0.3 e at most, in perchlorates, where our DFT code's match a calculation with all the electrons."}, "notes": ["A Bader charge is not an oxidation state: in a salt it's usually smaller, and in an alloy it also counts how the atoms share the space.", "Our own script averages the atoms' charges, and gives any maximum of the density on a bond between two like atoms of a non-metal or metalloid to those atoms.", "Electrons between the atoms, as in an electride, count as an atom's unless the density has a maximum there."], "values": {"mean_charges_e": {"Ba": 1.24, "Sr": 1.3, "Zn": -0.53, "In": -0.74}, "mean_basin_volumes_Å3": {"Ba": 31.4, "Sr": 19.2, "Zn": 26.5, "In": 35.3}}, "structure": {"cell": {"a": 4.907, "c": 8.355}, "sites": [["Ba", "1a", 0, 0, 0], ["Sr", "1b", 0, 0, 0.5], ["Zn", "2d", "1/3", "2/3", 0.2963], ["In", "2d", "1/3", "2/3", 0.7121]], "relaxed_in": "r²SCAN", "starting_structure": "a calculated one from the Alexandria database"}, "ground_state": {"method": "r²SCAN", "program": "our DFT code", "energy_above_hull_meV_per_atom": 34, "magnetic_order": "none"}, "run_times": {"this_property": ["Our DFT code, r²SCAN single point with Bader charges (6 atoms, 600 k-points): 17 s on 4 vCPUs (AMD EPYC)."]}}